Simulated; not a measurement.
{"formula": "SrCa4O5", "space_group": "C2/m", "property": "quasiparticle band gap", "method": {"name": "G₀W₀ from r²SCAN, without phonons or spin–orbit coupling, but for the values that name the coupling", "program": "dft", "known_error": "In our tests on 25 oxides such as SnO₂, CaO and LaAlO₃, G₀W₀ from r²SCAN missed 12 measured band gaps by 0.4 eV on average, either way, and lay 0.3 above 13 edges of absorption."}, "notes": ["For the gap with spin–orbit coupling, each band edge is moved as the coupling moves it in r²SCAN.", "Excitons absorb light below this gap: by some tens of meV in a covalent semiconductor, by up to several tenths of an eV in an oxide, and by 1 to 4 eV where molecular ions or separate groups, such as NO₂⁻ or VO₄³⁻, hold them.", "The DFT code gives the quasiparticle levels, and our own scripts extrapolate them in plane waves and k-points and interpolate them onto a denser mesh of k-points.", "Coordinates of k are in the reciprocal axes of the conventional cell."], "structure": {"cell": {"a": 11.429, "b": 3.44, "c": 8.452, "beta": 119.49}, "sites": [["Sr", "2a", 0, 0, 0], ["Ca", "4i", 0.1979, 0, 0.7962], ["Ca", "4i", 0.399, 0, 0.5952], ["O", "2c", 0, 0, 0.5], ["O", "4i", 0.2039, 0, 0.3082], ["O", "4i", 0.3951, 0, 0.1074]], "relaxed_in": "r²SCAN", "starting_structure": "a calculated one from the Alexandria database"}, "values": {"band_gap_eV": 6.29, "gap_type": "indirect", "valence_top_at": "Γ", "conduction_bottom_at": "zone-boundary point k = (1, 0, 0)", "least_direct_gap_eV": 6.64, "least_direct_gap_at": "zone-boundary point k = (1, 0, 0)", "numerical_error_eV": 0.1, "quasiparticle_weight_at_valence_top": 0.77, "quasiparticle_weight_at_conduction_bottom": 0.85, "gap_between_the_same_states_in_r²SCAN_eV": 4.08, "gap_between_the_same_states_with_bare_exchange_eV": 14.1, "band_gap_with_spin_orbit_eV": 6.28, "least_direct_gap_with_spin_orbit_eV": 6.62}, "ground_state": {"method": "r²SCAN", "program": "dft", "energy_above_hull_meV_per_atom": 20, "band_gap_eV": 4.08, "magnetic_order": "none"}, "notes_on_the_results": {"notes": ["On 48 k-points, with the screening and the empty bands cut off at 100 eV, G₀W₀'s gap is an unconverged 5.73 eV. Extrapolating the mesh, from 24 and 48 points, changes that by 0.00 eV. Extrapolating the basis, by runs with harder PAW files and cutoffs of up to 260 eV on a coarser mesh, and by a remainder that is fitted to higher cutoffs in small cells, changes it by +0.56 eV. The numerical error is about ±0.10 eV, mostly from the basis.", "Spin–orbit coupling changes r²SCAN's gap by under 0.02 eV."]}, "run_times": {"this_property": ["G₀W₀@r²SCAN quasiparticle energies with their ground state, 5 runs (10 atoms): from 6 s (3 k-points, 368 bands, 100 eV screening cutoff) to 31 s (3 k-points, 1,417 bands, 260 eV screening cutoff) on 4 vCPUs (AMD EPYC), summing to 85 s.", "G₀W₀@r²SCAN quasiparticle energies with their ground state (10 atoms, 48 k-points, 368 bands, 100 eV screening cutoff): 9 s on 16 vCPUs (AMD EPYC).", "r²SCAN single point with band energies (10 atoms, 81 k-points, bands at 13 k-points): 9 s on 4 vCPUs (AMD EPYC).", "r²SCAN+SOC single point with band energies (10 atoms, 81 k-points, with a search for the band edges over many further k-points): 11 s on 16 vCPUs (AMD EPYC).", "Together these used 12 vCPU-minutes."]}}